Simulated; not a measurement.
{"formula": "Sr3In2Ge4", "space_group": "C2/m", "property": "plasma frequency and Fermi velocity", "method": {"name": "r²SCAN", "program": "The DFT code and BoltzTraP2 26.3.1", "known_error": "In our tests on 28 metals, its plasma frequencies missed the measured ones by 13% in the median and were mostly too high, most of all in the magnets Fe and FeSn, at 1.7 and 2.6 times the measured."}, "notes": ["BoltzTraP2 interpolated the bands from 14930 irreducible k-points. The sums over the Fermi surface are at 300 K, without spin–orbit coupling. The plasma frequency is Drude's, unscreened. All electrons are taken to have one mean free path λ, which isn't calculated. Correlations that make electrons heavier are left out."], "caution": "Some of these results are doubtful; see the notes after them.", "values": {"plasma_frequency_eV": 1.11, "rms_fermi_velocity_1e5_m_per_s": 4.09, "resistivity_times_mean_free_path_1e-16_ohm_m2": 181, "lowest_plasma_frequency_eV": 0.67, "highest_plasma_frequency_eV": 1.49, "resistivity_times_mean_free_path_along_best_axis_1e-16_ohm_m2": 117, "resistivity_times_mean_free_path_along_worst_axis_1e-16_ohm_m2": 354}, "structure": {"cell": {"a": 12.951, "b": 4.301, "c": 9.3, "beta": 111.55}, "sites": [["Sr", "2a", 0, 0, 0], ["Sr", "4i", 0.3934, 0, 0.3127], ["In", "4i", 0.3002, 0, 0.6604], ["Ge", "4i", 0.0937, 0, 0.3914], ["Ge", "4i", 0.2921, 0, 0.9579]], "relaxed_in": "r²SCAN", "starting_structure": "a calculated one from the Alexandria database"}, "ground_state": {"method": "r²SCAN", "program": "dft", "energy_above_hull_meV_per_atom": 36, "magnetic_order": "none"}, "notes_on_the_results": {"notes": ["The plasma frequency is 1.49 eV at 15° from [10−1], 1.01 along b and 0.67 at 5° from [101], with a root mean square of 1.11. On their own k-mesh, these sums have 0.076 states per eV and atom at the Fermi level.", "The resistivity times λ is 117 × 10⁻¹⁶ Ω m² at 13° from [10−1], 192 along b and 354 at 7° from [101], with a harmonic mean of 181.", "In this method it has few carriers, whose number rests on a slight overlap of the bands, so these figures are only rough.", "The remaining notes are on the crystal's structure and ground state.", "The ground state's bands, in r²SCAN, touch or overlap only slightly, and that functional can close a real gap."]}, "run_times": {"this_property": ["r²SCAN single point with band energies, 17 runs (9 atoms, 225 k-points): from 15 s (bands at 104 k-points) to 72 s (bands at 2,665 k-points) on 16 vCPUs (AMD EPYC), summing to 12 min.", "BoltzTraP2, band interpolation and Boltzmann transport, 4 runs (9 atoms, 5 bands): from 3 s (104 irreducible k-points) to 12 s (1,690 irreducible k-points) on 4 vCPUs (AMD EPYC), summing to 23 s.", "BoltzTraP2, band interpolation and Boltzmann transport, 2 runs (9 atoms, 5 bands): 68 s (5,330 irreducible k-points) and 13 min (14,930 irreducible k-points) on 32 vCPUs.", "Together these used 11 vCPU-hours."]}}